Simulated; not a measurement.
{"formula": "LaIr2Al2", "space_group": "P4/nmm", "property": "Bader charges", "method": {"name": "r²SCAN, with Bader's analysis of the density", "program": "our DFT code", "known_error": "In our tests on over 100 crystals, our DFT code's and VASP's mean charges of an element differed by 0.01 e in the median, and by about 0.3 e at most, in perchlorates, where our DFT code's match a calculation with all the electrons."}, "notes": ["Sites are numbered by element in the order of the structure's list, and are given only where an element's atoms differ by 0.05 e or more.", "A Bader charge is not an oxidation state: in a salt it's usually smaller, and in an alloy it also counts how the atoms share the space.", "Our own script averages the atoms' charges, and gives any maximum of the density on a bond between two like atoms of a non-metal or metalloid to those atoms.", "Electrons between the atoms, as in an electride, count as an atom's unless the density has a maximum there.", "The values leave out spin–orbit coupling."], "values": {"mean_charges_e": {"La": 1.63, "Ir": -2.7, "Al": 1.89}, "charges_of_unlike_sites_e": {"Ir1": -2.16, "Ir2": -3.24, "Al1": 1.81, "Al2": 1.96}, "mean_basin_volumes_Å3": {"La": 20.5, "Ir": 30.3, "Al": 6.7}}, "structure": {"origin_choice": 2, "cell": {"a": 4.296, "c": 10.234}, "sites": [["La", "2c", 0.25, 0.25, 0.2395], ["Ir", "2a", 0.75, 0.25, 0], ["Ir", "2c", 0.25, 0.25, 0.6321], ["Al", "2b", 0.75, 0.25, 0.5], ["Al", "2c", 0.25, 0.25, 0.8811]], "relaxed_in": "r²SCAN", "starting_structure": "a calculated one from the Open Quantum Materials Database"}, "ground_state": {"method": "r²SCAN", "program": "our DFT code", "energy_above_hull_meV_per_atom": 0, "magnetic_order": "none"}, "run_times": {"this_property": ["Our DFT code, r²SCAN single point with Bader charges (10 atoms, 486 k-points): 31 s on 4 vCPUs (AMD EPYC)."]}}